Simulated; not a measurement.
{"formula": "K4Ca(CN2)3", "space_group": "Im-3m", "property": "spin–orbit splittings at the band edges", "method": {"name": "r²SCAN with spin–orbit coupling", "program": "dft", "known_error": "In our tests on 11 semiconductors with no atom heavier than tellurium, r²SCAN's split-off energies were typically 5% under the measured ones (in Carrier and Wei, arXiv:cond-mat/0403409), while its gaps are usually too narrow, and its spin splittings have had only one test against measurement (Sakano et al., arXiv:1205.3005)."}, "notes": ["The bands, and so the gap, were made self-consistent with spin–orbit coupling, with no atom moved.", "The crystal has an inversion, which with time reversal keeps every level twofold, so no band's spins are split.", "The remaining notes are on the crystal's structure and ground state.", "The gap in r²SCAN is typically 20 to 30% too narrow, by our tests."], "caution": "The crystal's structure or ground state is in some doubt; see the notes after the results.", "structure": {"cell": {"a": 7.632}, "sites": [["K", "8c", 0.25, 0.25, 0.25], ["Ca", "2a", 0, 0, 0], ["C", "6b", 0, 0.5, 0.5], ["N", "12e", 0.3379, 0, 0]], "relaxed_in": "r²SCAN", "starting_structure": "a calculated one, made by putting other elements into a structure from the Materials Project or the Crystallography Open Database and relaxing it with the learned potential PET-OMat"}, "values": {"r²SCAN_gap_without_the_coupling_eV": 3.99, "r²SCAN_gap_with_the_coupling_eV": 3.99, "valence_top_at": "H", "conduction_bottom_at": "N", "valence_split_off_energy_eV": 0.013, "valence_spin_splitting_meV": 0, "valence_spin_splitting_coefficient_α_eV_Å": 0, "conduction_spin_splitting_meV": 0, "conduction_spin_splitting_coefficient_α_eV_Å": 0}, "ground_state": {"method": "r²SCAN", "program": "dft", "energy_above_hull_meV_per_atom": 41, "magnetic_order": "none"}, "notes_on_the_results": {"notes": ["Without the coupling, the valence edge at H is a threefold level. With it, the edge there is fourfold, counting spins, and a twofold level lies 13 meV lower, which is the split-off energy.", "Without the coupling, the conduction edge isn't a threefold level that lies clear of the other bands, so it gets no split-off energy.", "The remaining notes are on the crystal's structure and ground state.", "The crystal lies 41 meV per atom above another structure of this formula, one from our own calculations in space group R-3m."]}, "run_times": {"this_property": ["r²SCAN+SOC single point with band energies (14 atoms, 4×4×4 k-mesh, with a search for the band edges over many further k-points): 7 s on 16 vCPUs (Intel Xeon)."]}}